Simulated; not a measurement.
{"formula": "Co2NiRh", "space_group": "I4/mmm", "property": "magnetic ground state among collinear orders", "method": {"name": "r²SCAN", "program": "dft", "known_error": "On metals of V to Ni other than oxides and halides in our tests, it told rightly whether a magnet has a net moment or is an antiferromagnet in 82 of 96, made strong magnets' net moments 14% too large on average, and gave moments to 13 of 22 that have no magnetic order. Its competing phases and elements may have used any of our builds. Put on one zero, their energies agreed within 0.13 meV per atom in nine of ten, but about one magnetic run in fifty ended in another state."}, "notes": ["The moments are spins alone, and a site's is that within a sphere whose radius is about 0.4 of its atom's shortest bond.", "Moments that are too large can reverse the polarisation's sign, as they do in iron.", "r²SCAN puts the magnetic metals Cr, Fe and Co too low in energy beside many of their compounds, so one that has been made can seem unstable, most of all where that element is among its competing phases.", "In our tests r²SCAN made most magnetic metals' net moments too large, a few by over half. A weak moment can be several times too large, and even a large one may not be real."], "caution": "Some of these results are doubtful; see the notes after them.", "values": {"magnetic_order": "ferromagnetic", "kind_of_order_is_decided_in_this_method": true, "net_moment_μB_per_formula_unit": 5.73, "magnetisation_T": 1.42, "site_moments_μB": {"Co": 2.16, "Ni": 0.85, "Rh": 0.88}, "spin_polarisation_at_fermi_level_percent": -57, "list_of_orders": [{"order": "parallel spins", "energy_meV_per_magnetic_atom": 0}, {"order": "spins opposed in none of the Co–Co pairs at 2.56 Å and all at 3.58 Å (no moment on Ni and 0.1 μB on Rh)", "energy_meV_per_magnetic_atom": 131}, {"order": "spins opposed in none of the Co–Co pairs at 2.56 Å and all at 3.58 Å (no moment on Ni and no moment on Rh)", "energy_meV_per_magnetic_atom": 131}]}, "structure": {"cell": {"a": 3.623, "c": 7.164}, "sites": [["Co", "4d", 0, 0.5, 0.25], ["Ni", "2a", 0, 0, 0], ["Rh", "2b", 0, 0, 0.5]], "relaxed_in": "r²SCAN", "starting_structure": "a calculated one from the Alexandria database"}, "ground_state": {"method": "r²SCAN", "program": "dft", "energy_above_hull_meV_per_atom": 23}, "notes_on_the_results": {"notes": ["By their coarse meshes of k-points, the list's energies can be several meV off.", "The polarisation is averaged over about 0.1 eV, and is negative since it favours the minority spin.", "This is the lowest state found from 15 collinear starts. The list's distances and energies, per Co or Ni atom, are from rougher runs with fewer k-points, on the structure relaxed from parallel spins. With the two compared states relaxed and with the full k-points, the best other state lies 126 meV per Co or Ni atom higher. The list leaves out further states, from +156 up.", "The ground state leaves out spin–orbit coupling, which is strong on Rh, and can change or remove the moments, and with them the order and any gap."]}}